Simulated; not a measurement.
{"formula": "ZrVS4", "space_group": "C2/m", "property": "relaxed structure and formation energy", "method": {"name": "r²SCAN+rVV10", "program": "dft", "known_error": "On layered crystals in our tests, it missed measured formation enthalpies by 0.08 eV per atom and volumes by 1.9% on average. Its competing phases and elements may have used any of our builds. Put on one zero, their energies agreed within 0.13 meV per atom in nine of ten, but about one magnetic run in fifty ended in another state."}, "notes": ["The hull is built from a list of measured and predicted phases of these elements, in the same method. Most of those were relaxed by a learned potential and then loosely by DFT, which in a few left the potential's cell as it was.", "In our tests the cohesive energies of 22 transition metals missed by 0.4 eV per atom on average, and a compound carries its elements' errors in proportion.", "The states at the Fermi level are averaged over about 0.1 eV.", "A label such as S1 counts that element's sites, in the structure's order.", "The formation energy is relative to ω-Zr (lower in r²SCAN+rVV10 than its usual form), bcc V and orthorhombic S₈.", "Our list of phases has no other structure of this formula, so none was compared.", "Without a U, r²SCAN+rVV10 can turn an insulating sulfide or selenide with moments into a metal, as r²SCAN did GaV₄S₈ in our tests, though most such metals had no gap in HSE06 either.", "r²SCAN+rVV10 can give a metal moments that are too large, or that the real one lacks, and can choose the wrong order."], "caution": "Some of these results are doubtful; see the notes after them.", "structure": {"cell": {"a": 13.009, "b": 3.499, "c": 6.026, "beta": 117.16}, "sites": [["Zr", "2a", 0, 0, 0], ["V", "2d", 0, 0.5, 0.5], ["S", "4i", 0.1207, 0, 0.7672], ["S", "4i", 0.3736, 0, 0.6928]], "relaxed_in": "r²SCAN+rVV10", "before_relaxation": {"source": "a guess, made by putting other elements into a known structure and scaling its cell", "space_group": "C2/m", "cell": {"a": 13.931, "b": 3.52, "c": 6.116, "beta": 116.02}, "sites": [["Zr", "2a", 0, 0, 0], ["V", "2d", 0, 0.5, 0.5], ["S", "4i", 0.1233, 0, 0.7956], ["S", "4i", 0.3799, 0, 0.718]]}}, "values": {"formation_energy_eV_per_atom": -1.339, "energy_above_hull_meV_per_atom": 114, "cohesive_energy_eV_per_atom": 5.21, "band_gap_eV": 0.0, "states_at_fermi_level_per_eV_per_atom": 0.29, "unenhanced_sommerfeld_coefficient_mJ_per_K2_per_mol_of_atoms": 0.68, "density_g_per_cm3": 3.68, "volume_Å3_per_atom": 20.34, "magnetic_order": "ferromagnetic", "kind_of_order_is_decided_in_this_method": false, "net_moment_μB_per_formula_unit": 1.0, "dimensions_of_bonding": 2, "is_polar": false, "nearest_neighbours_Å": {"V–S": 2.41, "Zr–S": 2.53}, "neighbours": {"Zr": "6 S (4 at 2.53 and 2 at 2.54 Å) [ZrS₆ octahedron]", "V": "6 S at 2.41 Å [VS₆ octahedron, angles 87 to 93°]", "S1": "2 V at 2.41 Å and 1 Zr at 2.54 Å", "S2": "1 V at 2.41 Å and 2 Zr at 2.53 Å"}, "shortest_distances_of_other_pairs_Å": {"Zr–V": 3.48, "Zr–Zr": 3.5, "V–V": 3.5}, "lowest_mixture_of_other_formulas": [{"formula": "ZrS3", "space_group": "P2_1/m", "share_of_atoms": 0.444, "formation_energy_eV_per_atom": -1.439, "structure_is_from": "the Materials Project"}, {"formula": "V3S4", "space_group": "C2/m", "share_of_atoms": 0.389, "formation_energy_eV_per_atom": -1.323, "structure_is_from": "the Materials Project"}, {"formula": "ZrS2", "space_group": "P-3m1", "share_of_atoms": 0.167, "formation_energy_eV_per_atom": -1.796, "structure_is_from": "the Materials Project"}], "energy_above_that_mixture_meV_per_atom": 114}, "notes_on_the_results": {"notes": ["DFT reaches this structure both by itself and after a learned potential has taken the relaxation's first steps. No distortion of lower symmetry was looked for, except any that an order of spins or orbitals brings, so the crystal may be unstable against one.", "Through its 6 S, Zr shares edges with 2 Zr and 4 V. Through its 6 S, V shares edges with 4 Zr and 2 V.", "The strongest bonds, judged by their lengths, form layers, and the shortest contact between those is S–S at 3.46 Å.", "The magnetic order is undecided, since the lowest states are too close to rank with confidence.", "It has no gap, as the valence and conduction bands overlap, by at least 0.24 eV."]}, "run_times": {"relaxation_and_ground_state": ["The learned potential PET-OMat, first guess at the structure, which DFT may not use (6 atoms): 8 s on 4 vCPUs (AMD EPYC).", "r²SCAN+rVV10 single point, 3 runs (6 atoms): from 8 s (64 k-points, spin-polarised) to 10 s (384 k-points, light settings) on 4 vCPUs (AMD EPYC), summing to 27 s.", "r²SCAN+rVV10 single point, 19 runs (spin-polarised, light settings): from 7 s (6 atoms, 384 k-points) to 55 s (24 atoms, 140 k-points) on 16 vCPUs (AMD EPYC), summing to 4.7 min.", "r²SCAN+rVV10 relaxation, 11 runs (spin-polarised): from 8 s (6 atoms, 135 k-points, 2 steps) to 2.2 min (24 atoms, 90 k-points, 7 steps) on 16 vCPUs (AMD EPYC), summing to 7.8 min.", "r²SCAN+rVV10 single point with band energies, 6 runs (6 atoms, 768 k-points, spin-polarised): from 13 s (bands at 10 k-points) to 22 s (bands at 483 k-points) on 16 vCPUs (AMD EPYC), summing to 99 s.", "Together these used 3.8 vCPU-hours."]}}